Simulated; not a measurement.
{"what": "Modifying a surface, as before an etch: added I, on bare HfN(100)", "coverage": "1 I atom in the cell, which is 1.2 per nm², or 1/8 for each (1×1) cell of the unreconstructed face", "series": "The coverage changes, through 1, 2, 4, 6 and 8 in the cell.", "method": "Plane-wave PAW DFT in our DFT code, with a smooth cutoff centred on 570 eV, a shifted 4×4 mesh, a dipole correction, and Gaussian smearing of 0.2 eV, extrapolated to zero. Slabs and gases were relaxed in r²SCAN+rVV10. RPBE and rev-vdW-DF2 are single points on the r²SCAN+rVV10 structures and lattice, and of those only rev-vdW-DF2 has dispersion. The cell keeps the untreated lattice, so a modified layer can be strained. Energies have no zero-point, thermal or spin–orbit terms, and none is a barrier. Each slab's energy had a search for lower electronic states, spin-polarised ones included. Each gas is the lowest of a few shapes, in each functional's own lowest spin, which needn't be the measured ground state.", "starting_surface": "Hf₃₂N₃₂, over 81.5 Å². The slab was cut from the bulk crystal, with 4 atomic layers. The lowest 2 are held at the bulk's places.", "search": "Basin hopping with short anneals, on the learned potentials PET-MAD-XS and PET-MAD-S (1.6), which have no spin, tried 6,897 structures, with the added atoms on the surface, in its bonds and beneath it. The lowest structures with other added elements were also tried here, first on a learned potential. The surface's own atoms could move, but none was added or lost. A structure didn't count if a molecule had come off, if two like added atoms had bonded, if one lay among the held atoms, or if it stood over 6 Å above the starting top. DFT calculated 2 of them and relaxed 2, with PET-MAD-S choosing the optimiser's steps. DFT ranked them without spin, apart from the few that had a search for lower states. The lowest in this cell needn't be the real surface's form, nor one that it can reach.", "known_errors": "This surface's values haven't been checked against measurements. On elemental metals, r²SCAN+rVV10 overbound 14 measured adatoms by a mean 12% of their bonds (0.41 eV), and RPBE erred by 5%. Against nine measured enthalpies of reactions among main-group gases, the bare electronic energies were off by a mean 2% (0.16 eV) in r²SCAN+rVV10, 8% in RPBE, 5% in rev-vdW-DF2 and 2% in HSE06. Against four of tungsten's fluorides, which also lack spin–orbit coupling, r²SCAN+rVV10 overbound by a mean 7% (0.9 eV). Removal energies haven't been checked against measurements, and aren't etch rates. They can jump by several eV between coverages, with how well the hole heals. Of about 1,600 whose remaining atoms another calculation also reached, a fifth were over 10% lower with the rest in its lowest known form. RPBE's removal energies can be far below the others'. In one test each on Si, TiN and HfO₂, relaxing the slabs in RPBE at its own volume raised them by 1, 5 and 19% (up to 0.65 eV), which closed under a fifth of that difference. A second search, twice as hard and from another seed, ended over 0.05 eV a cell above or below the first in 3 of 78 plain overlayers, and in 33 of 76 rebuilt layers. Those 33 differed by a median 3% of the mean reaction energy (0.04 eV), and four by over 10%. On the same structures and one k-point, VASP differed from our DFT code by a mean 0.7% in both 173 reaction energies (0.01 eV) and 100 removal energies (0.03 eV).", "lowest_structure_in_r²SCAN+rVV10": "The added atoms lie on the surface, and break none of its back bonds.", "reaction_energies_eV (negative is downhill)": [{"reaction": "1/2 I₂(g) → I(surface)", "mean_from_the_starting_surface": {"r²SCAN+rVV10": -3.02, "RPBE": -2.35, "rev-vdW-DF2": -2.61}, "methods_on_its_sign": "they agree"}, {"reaction": "I(g) → I(surface)", "mean_from_the_starting_surface": {"r²SCAN+rVV10": -4.06, "RPBE": -3.35, "rev-vdW-DF2": -3.73}, "methods_on_its_sign": "they agree"}, {"reaction": "HI(g) → I(surface) + 1/2 H₂(g)", "mean_from_the_starting_surface": {"r²SCAN+rVV10": -2.97, "RPBE": -2.31, "rev-vdW-DF2": -2.61}, "methods_on_its_sign": "they agree"}], "taking_off_an_atom": {"about": "The energy to take one atom of the surface into the gas, alone or with ligands from within 5 Å. PET-MAD-S ranked up to 12 unlike atoms that have enough within that reach, mostly with only their own and the nearest others, and DFT relaxed what the easiest of those left behind. That had no further search, so each value is an upper bound on its reaction's energy in this cell. A lone atom was taken from a modified site. Bonds and moves are net changes, since a like atom can drop into the hole. Only these products were tried.", "from_this_surface": [{"leaves_as": "HfI(g)", "its_unpaired_electrons_in_r²SCAN+rVV10": 1, "energy_eV": {"r²SCAN+rVV10": 9.0, "RPBE": 7.47, "rev-vdW-DF2": 8.78}, "methods_on_the_sign": "they agree", "bonds_cut": {"Hf–N": 5}, "its_ligands": "It had 1 of its 1 ligand already.", "atoms_tried": 2, "largest_move_of_the_rest_Å": 0.12}], "from_the_starting_surface": [{"leaves_as": "Hf(g)", "its_unpaired_electrons_in_r²SCAN+rVV10": 2, "energy_eV": {"r²SCAN+rVV10": 8.68, "RPBE": 7.59, "rev-vdW-DF2": 8.72}, "methods_on_the_sign": "they agree", "bonds_cut": {"Hf–N": 5}, "atoms_tried": 1, "largest_move_of_the_rest_Å": 0.16}]}, "the_modified_layer": {"about": "All in r²SCAN+rVV10, as means over each group. For the surface's own atoms, two numbers are the values before and after the modification. Bonds are judged by distance. A back bond joins two of the starting surface's atoms, other than H and terminal groups, and counts as broken once it's 25% longer or another atom has gone into it. ICOHP (more negative for a stronger covalent bond, and not a bond energy) and the bond order ICOBI come from our DFT code's own, still provisional projection, and compare only between bonds of the same elements. Bader's charges are left out where their basins are in doubt. Löwdin's depend on the projection, and show only trends.", "added_atoms": [{"atoms": "1 I, bonded to 1 Hf", "height_over_those_Å": 2.87, "Bader_charge_e": -0.71, "Löwdin_charge_e": -0.41, "I–Hf": {"length_Å": 2.87, "ICOHP_eV": -3.53, "ICOBI": 0.68}}], "lowest_and_highest_added_atom_over_the_starting_top_Å": [2.87, 2.87], "mean_distance_to_the_nearest_like_added_atom_Å": {"I": 9.03}, "the_surface's_atoms": [{"atoms": "1 Hf, bonded to 1 I of the added atoms", "rise_Å": 0.16, "Bader_charge_e": [2.04, 2.18], "change_of_Löwdin_charge_e": 0.01, "back_bonds_an_atom": {"before": 5.0, "kept": 5.0}, "kept_back_bonds": {"to": "N", "length_Å": [2.238, 2.269], "ICOHP_eV": [-4.08, -3.75], "ICOBI": [0.585, 0.521]}}], "broken_back_bonds_in_the_cell": 0}, "levels_eV": {"work_function_before_and_after": {"r²SCAN+rVV10": [2.45, 3.67], "RPBE": [2.22, 3.52], "rev-vdW-DF2": [2.84, 3.99]}, "its_change": {"r²SCAN+rVV10": 1.21, "RPBE": 1.3, "rev-vdW-DF2": 1.15}}, "other_structures": {"others_that_r²SCAN+rVV10_relaxed_to_within_0.01_to_0.2_eV_a_cell": 1, "some_with_other_sites_or_bonds (which needn't be the next lowest)": [{"r²SCAN+rVV10_energy_above_this_one_eV_a_cell": 0.04, "added_atoms": "1 I bonded to 2 Hf. Broken bonds of the surface's own: 0."}]}, "structure": {"about": "Relaxed in r²SCAN+rVV10, in Cartesian Å, and without its 32 deepest atoms.", "cell": [[9.03, 0.0, 0.0], [0.0, 9.03, 0.0], [0.0, 0.0, 26.0]], "added": ["I 2.26 6.78 11.72"], "others": ["Hf 2.26 6.77 8.85", "N 6.77 9.03 8.84", "N 0.00 2.26 8.84", "N 4.51 2.26 8.84", "N 6.77 4.52 8.84", "N 2.26 4.50 8.77", "N 9.02 6.77 8.77", "N 4.53 6.77 8.77", "N 2.26 0.01 8.77", "Hf 4.52 4.51 8.69", "Hf 4.52 0.00 8.69", "Hf 9.03 4.51 8.69", "Hf 9.03 0.00 8.69", "Hf 2.26 2.26 8.68", "Hf 6.77 6.77 8.68", "Hf 6.77 2.26 8.68", "N 2.26 6.77 6.58", "N 2.26 2.26 6.56", "N 6.77 6.77 6.56", "N 4.51 4.52 6.55", "N 4.51 9.03 6.55", "N 0.00 4.52 6.55", "N 0.00 9.03 6.55", "N 6.77 2.26 6.54", "Hf 6.77 0.00 6.51", "Hf 9.03 2.26 6.51", "Hf 6.77 4.51 6.51", "Hf 4.52 2.26 6.51", "Hf 0.02 6.77 6.50", "Hf 2.26 4.53 6.50", "Hf 4.50 6.77 6.50", "Hf 2.26 9.01 6.50"]}, "run_times": ["r²SCAN+rVV10 relaxation of the starting surface in our DFT code, with other functionals' single points (64 atoms): 7,246 s on 16 vCPUs (Intel Xeon).", "r²SCAN+rVV10 relaxations of a gas in our DFT code, with other functionals' single points, 6 runs (1 to 2 atoms): 29 to 3,145 s each on 8 vCPUs (AMD EPYC, AMD EPYC 9755, Intel Xeon).", "relaxations with the treatment undone, on the learned potential PET-MAD-S (1.6): 16 s on 32 vCPUs (AMD EPYC 9755).", "r²SCAN+rVV10 relaxations of the surfaces that products leave behind, in our DFT code, with other functionals' single points, 2 runs (63 atoms): 1,274 to 1,512 s each on 32 vCPUs (AMD EPYC, AMD EPYC 9755).", "basin hopping on the learned potentials PET-MAD-XS and PET-MAD-S (1.6), 2 runs (65 atoms): 623 to 720 s each on 16 vCPUs (AMD EPYC).", "r²SCAN+rVV10 relaxations of a coverage's candidates in our DFT code, with other functionals' single points (65 atoms): 2,990 s on 32 vCPUs (AMD EPYC 9755).", "relaxations with a learned potential, and not DFT, 2 runs (65 atoms): 1 s each on one shared H100.", "a look for atoms to remove, on the learned potential PET-MAD-S (1.6): 18 s on 32 vCPUs (AMD EPYC 9755)."]}